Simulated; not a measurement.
{"material": "amorphous Ca₀.₈Hf₀.₂O₁.₂ on GaN", "family": "amorphous insulators on GaN and silicon carbide", "design": {"channel": "GaN", "host": "Ca", "guest": "Hf", "share": 0.2, "nitrogen": 0}, "what": "one periodic stack of amorphous Ca₀.₈Hf₀.₂O₁.₂ and GaN(0001), with two interfaces", "formula": "Ca40Ga120Hf10H18N120O69", "method": "Quenched from the melt with the learned potential PET-MAD, and partly relaxed in r²SCAN with the channel's inner planes held. The barriers use this stack's line-up, HSE06 edges for the channel, and dielectric-dependent PBE0 edges for the vibrating glass. The channel is two mirrored halves, whose backs are capped with hydrogen and face each other across a gap.", "check_against_measurements": {"summary": "Barriers for holes were compared with 18 photoemission values from three groups, mostly of simple oxides on GaN. A change of insulator within one group's values was 0.63 eV off, against 1.03 eV for predicting no change, but among the metal oxides alone it was hardly better than predicting no change. Barriers for electrons failed the same check (1.6 eV off, no better than no change), and oxynitrides, the interface's own dipole and the other properties are unchecked.", "properties": {"barrier for holes": {"bar": "missed, with an error in a change of 0.63 eV, where 0.5 was allowed and predicting no change gives 1.03", "least_change_taken_as_resolved": "0.65 eV"}}, "failed": {"barrier for electrons": "an error in a change of 1.63 eV, against a bar of 0.50 and 1.60 for predicting no change"}}, "known_limit": "Against 12 measured cases on GaN and SiC, ten of this method's conduction edges were within about 0.8 eV, as often high as low. MgO's was about 3 eV too low, and that of an oxide of Al and Ti 1.5 eV too high. So a change in the barrier for electrons between insulators was no better than predicting none.", "caveats": ["By our own rule, a cell is partly crystallised if its cations' strongest Bragg peak is over half a perfect crystal's. Glassy ones have 0.15 to 0.4 of it, and some lie between.", "The hybrid's gaps of these glasses can miss those of real films by about 2 eV either way. Silica's is 9.9 eV against a measured 8.9 (Afanas'ev and Stesmans, 2000), and MgO's barriers on GaN are 2.3 eV for holes and 0.1 for electrons, against a measured 1.2 and 2.8 (Supardan and colleagues, 2019)."], "quench_ps": 13.8, "partly_crystallised": false, "strongest_bragg_peak_of_the_cations": 0.379, "barriers_ev": {"electrons": 1.432, "holes": 0.638}, "r2scan_gap_at_one_k_point_ev": 2.094, "largest_force_left_ev_angstrom": 0.043, "structure_from_learned_potential": {"lattice_angstrom": [[9.567, 5.524, 0.0], [-9.567, 5.524, 0.0], [0.0, 0.0, 49.246]], "sites_fractional": [["Ga", 0.9994, 0.5067, 0.5709], ["Ga", 0.1574, 0.8472, 0.5667], ["Ga", 0.0114, 0.9907, 0.5666], ["Ga", 0.1685, 0.3373, 0.5696], ["Ga", 0.3307, 0.6781, 0.5714], ["Ga", 0.3353, 0.1705, 0.5708], ["Ga", 0.5002, 0.5043, 0.5714], ["Ga", 0.6745, 0.8402, 0.5735], ["Ga", 0.5, 0.0025, 0.5713], ["Ga", 0.665, 0.3321, 0.5716], ["Ga", 0.8263, 0.6614, 0.5604], ["Ga", 0.8411, 0.1665, 0.5726], ["N", 0.1637, 0.677, 0.5572], ["N", 0.3344, 0.0049, 0.5564], ["N", 0.1693, 0.1697, 0.5566], ["N", 0.3344, 0.5086, 0.5578], ["N", 0.5053, 0.8381, 0.5583], ["N", 0.5023, 0.3385, 0.5573], ["N", 0.6633, 0.6699, 0.557], ["N", 0.8429, 0.0005, 0.558], ["N", 0.6717, 0.1676, 0.5584], ["N", 0.8289, 0.4956, 0.5562], ["N", 0.9891, 0.8232, 0.5513], ["N", 0.0017, 0.3386, 0.5576], ["Ga", 0.1665, 0.6674, 0.5174], ["Ga", 0.3349, 0.0016, 0.5169], ["Ga", 0.1681, 0.1681, 0.5169], ["Ga", 0.3335, 0.5015, 0.5178], ["Ga", 0.5007, 0.8342, 0.5182], ["Ga", 0.5006, 0.3342, 0.5177], ["Ga", 0.6632, 0.6674, 0.5165], ["Ga", 0.8337, 0.0001, 0.5179], ["Ga", 0.6676, 0.1665, 0.5182], ["Ga", 0.8329, 0.4966, 0.5162], ["Ga", 0.0002, 0.8335, 0.5133], ["Ga", 0.9998, 0.3332, 0.5178], ["N", 0.0, 0.5, 0.504], ["N", 0.1667, 0.8333, 0.504], ["N", 0.0, 0.0, 0.504], ["N", 0.1667, 0.3333, 0.504], ["N", 0.3333, 0.6667, 0.504], ["N", 0.3333, 0.1667, 0.504], ["N", 0.5, 0.5, 0.504], ["N", 0.6667, 0.8333, 0.504], ["N", 0.5, 0.0, 0.504], ["N", 0.6667, 0.3333, 0.504], ["N", 0.8333, 0.6667, 0.504], ["N", 0.8333, 0.1667, 0.504], ["Ga", 0.0, 0.5, 0.4643], ["Ga", 0.1667, 0.8333, 0.4643], ["Ga", 0.0, 0.0, 0.4643], ["Ga", 0.1667, 0.3333, 0.4643], ["Ga", 0.3333, 0.6667, 0.4643], ["Ga", 0.3333, 0.1667, 0.4643], ["Ga", 0.5, 0.5, 0.4643], ["Ga", 0.6667, 0.8333, 0.4643], ["Ga", 0.5, 0.0, 0.4643], ["Ga", 0.6667, 0.3333, 0.4643], ["Ga", 0.8333, 0.6667, 0.4643], ["Ga", 0.8333, 0.1667, 0.4643], ["N", 0.1667, 0.6667, 0.4513], ["N", 0.3333, 1.0, 0.4513], ["N", 0.1667, 0.1667, 0.4513], ["N", 0.3333, 0.5, 0.4513], ["N", 0.5, 0.8333, 0.4513], ["N", 0.5, 0.3333, 0.4513], ["N", 0.6667, 0.6667, 0.4513], ["N", 0.8333, 1.0, 0.4513], ["N", 0.6667, 0.1667, 0.4513], ["N", 0.8333, 0.5, 0.4513], ["N", 0.0, 0.8333, 0.4513], ["N", 1.0, 0.3333, 0.4513], ["Ga", 0.1667, 0.6667, 0.4115], ["Ga", 0.3333, 1.0, 0.4115], ["Ga", 0.1667, 0.1667, 0.4115], ["Ga", 0.3333, 0.5, 0.4115], ["Ga", 0.5, 0.8333, 0.4115], ["Ga", 0.5, 0.3333, 0.4115], ["Ga", 0.6667, 0.6667, 0.4115], ["Ga", 0.8333, 1.0, 0.4115], ["Ga", 0.6667, 0.1667, 0.4115], ["Ga", 0.8333, 0.5, 0.4115], ["Ga", 0.0, 0.8333, 0.4115], ["Ga", 1.0, 0.3333, 0.4115], ["N", 0.0, 0.5, 0.3985], ["N", 0.1667, 0.8333, 0.3985], ["N", 0.0, 0.0, 0.3985], ["N", 0.1667, 0.3333, 0.3985], ["N", 0.3333, 0.6667, 0.3985], ["N", 0.3333, 0.1667, 0.3985], ["N", 0.5, 0.5, 0.3985], ["N", 0.6667, 0.8333, 0.3985], ["N", 0.5, 0.0, 0.3985], ["N", 0.6667, 0.3333, 0.3985], ["N", 0.8333, 0.6667, 0.3985], ["N", 0.8333, 0.1667, 0.3985], ["Ga", 0.0, 0.5, 0.3588], ["Ga", 0.1667, 0.8333, 0.3588], ["Ga", 0.0, 0.0, 0.3588], ["Ga", 0.1667, 0.3333, 0.3588], ["Ga", 0.3333, 0.6667, 0.3588], ["Ga", 0.3333, 0.1667, 0.3588], ["Ga", 0.5, 0.5, 0.3588], ["Ga", 0.6667, 0.8333, 0.3588], ["Ga", 0.5, 0.0, 0.3588], ["Ga", 0.6667, 0.3333, 0.3588], ["Ga", 0.8333, 0.6667, 0.3588], ["Ga", 0.8333, 0.1667, 0.3588], ["N", 0.1667, 0.6667, 0.3458], ["N", 0.3333, 1.0, 0.3458], ["N", 0.1667, 0.1667, 0.3458], ["N", 0.3333, 0.5, 0.3458], ["N", 0.5, 0.8333, 0.3458], ["N", 0.5, 0.3333, 0.3458], ["N", 0.6667, 0.6667, 0.3458], ["N", 0.8333, 1.0, 0.3458], ["N", 0.6667, 0.1667, 0.3458], ["N", 0.8333, 0.5, 0.3458], ["N", 0.0, 0.8333, 0.3458], ["N", 1.0, 0.3333, 0.3458], ["H", 0.3333, 1.0, 0.3251], ["H", 0.1667, 0.1667, 0.3251], ["H", 0.3333, 0.5, 0.3251], ["H", 0.5, 0.8333, 0.3251], ["H", 0.6667, 0.6667, 0.3251], ["H", 0.6667, 0.1667, 0.3251], ["H", 0.8333, 0.5, 0.3251], ["H", 0.0, 0.8333, 0.3251], ["H", 1.0, 0.3333, 0.3251], ["Ga", 0.9974, 0.4942, 0.9993], ["Ga", 0.1683, 0.8316, 0.004], ["Ga", 0.9998, 0.9953, 0.9994], ["Ga", 0.1808, 0.3303, 0.9979], ["Ga", 0.3305, 0.6654, 0.9987], ["Ga", 0.3323, 0.1613, 0.0037], ["Ga", 0.5031, 0.505, 0.999], ["Ga", 0.6641, 0.8327, 0.9996], ["Ga", 0.5018, 0.9977, 0.0072], ["Ga", 0.6552, 0.3283, 0.9995], ["Ga", 0.8354, 0.6622, 0.9938], ["Ga", 0.8396, 0.1684, 0.9971], ["N", 0.1634, 0.6605, 0.0134], ["N", 0.3362, 0.9976, 0.016], ["N", 0.1636, 0.1597, 0.0137], ["N", 0.3366, 0.5036, 0.0124], ["N", 0.4952, 0.8281, 0.014], ["N", 0.495, 0.3346, 0.0141], ["N", 0.6732, 0.6683, 0.0113], ["N", 0.8347, 0.0001, 0.0119], ["N", 0.67, 0.167, 0.012], ["N", 0.8291, 0.4939, 0.0111], ["N", 0.9964, 0.8274, 0.0123], ["N", 0.0085, 0.3327, 0.0113], ["Ga", 0.1664, 0.6646, 0.0529], ["Ga", 0.3329, 0.9998, 0.055], ["Ga", 0.1651, 0.166, 0.053], ["Ga", 0.3337, 0.5, 0.0521], ["Ga", 0.4991, 0.8304, 0.0536], ["Ga", 0.5001, 0.3347, 0.0532], ["Ga", 0.6685, 0.6666, 0.0514], ["Ga", 0.8338, 0.0005, 0.0519], ["Ga", 0.6697, 0.1691, 0.0529], ["Ga", 0.8333, 0.5007, 0.0515], ["Ga", 0.9973, 0.8319, 0.0522], ["Ga", 0.0018, 0.3334, 0.0515], ["N", 0.0, 0.5, 0.0657], ["N", 0.1667, 0.8333, 0.0657], ["N", 0.0, 0.0, 0.0657], ["N", 0.1667, 0.3333, 0.0657], ["N", 0.3333, 0.6667, 0.0657], ["N", 0.3333, 0.1667, 0.0657], ["N", 0.5, 0.5, 0.0657], ["N", 0.6667, 0.8333, 0.0657], ["N", 0.5, 0.0, 0.0657], ["N", 0.6667, 0.3333, 0.0657], ["N", 0.8333, 0.6667, 0.0657], ["N", 0.8333, 0.1667, 0.0657], ["Ga", 0.0, 0.5, 0.1055], ["Ga", 0.1667, 0.8333, 0.1055], ["Ga", 0.0, 0.0, 0.1055], ["Ga", 0.1667, 0.3333, 0.1055], ["Ga", 0.3333, 0.6667, 0.1055], ["Ga", 0.3333, 0.1667, 0.1055], ["Ga", 0.5, 0.5, 0.1055], ["Ga", 0.6667, 0.8333, 0.1055], ["Ga", 0.5, 0.0, 0.1055], ["Ga", 0.6667, 0.3333, 0.1055], ["Ga", 0.8333, 0.6667, 0.1055], ["Ga", 0.8333, 0.1667, 0.1055], ["N", 0.1667, 0.6667, 0.1185], ["N", 0.3333, 1.0, 0.1185], ["N", 0.1667, 0.1667, 0.1185], ["N", 0.3333, 0.5, 0.1185], ["N", 0.5, 0.8333, 0.1185], ["N", 0.5, 0.3333, 0.1185], ["N", 0.6667, 0.6667, 0.1185], ["N", 0.8333, 1.0, 0.1185], ["N", 0.6667, 0.1667, 0.1185], ["N", 0.8333, 0.5, 0.1185], ["N", 0.0, 0.8333, 0.1185], ["N", 1.0, 0.3333, 0.1185], ["Ga", 0.1667, 0.6667, 0.1582], ["Ga", 0.3333, 1.0, 0.1582], ["Ga", 0.1667, 0.1667, 0.1582], ["Ga", 0.3333, 0.5, 0.1582], ["Ga", 0.5, 0.8333, 0.1582], ["Ga", 0.5, 0.3333, 0.1582], ["Ga", 0.6667, 0.6667, 0.1582], ["Ga", 0.8333, 1.0, 0.1582], ["Ga", 0.6667, 0.1667, 0.1582], ["Ga", 0.8333, 0.5, 0.1582], ["Ga", 0.0, 0.8333, 0.1582], ["Ga", 1.0, 0.3333, 0.1582], ["N", 0.0, 0.5, 0.1712], ["N", 0.1667, 0.8333, 0.1712], ["N", 0.0, 0.0, 0.1712], ["N", 0.1667, 0.3333, 0.1712], ["N", 0.3333, 0.6667, 0.1712], ["N", 0.3333, 0.1667, 0.1712], ["N", 0.5, 0.5, 0.1712], ["N", 0.6667, 0.8333, 0.1712], ["N", 0.5, 0.0, 0.1712], ["N", 0.6667, 0.3333, 0.1712], ["N", 0.8333, 0.6667, 0.1712], ["N", 0.8333, 0.1667, 0.1712], ["Ga", 0.0, 0.5, 0.211], ["Ga", 0.1667, 0.8333, 0.211], ["Ga", 0.0, 0.0, 0.211], ["Ga", 0.1667, 0.3333, 0.211], ["Ga", 0.3333, 0.6667, 0.211], ["Ga", 0.3333, 0.1667, 0.211], ["Ga", 0.5, 0.5, 0.211], ["Ga", 0.6667, 0.8333, 0.211], ["Ga", 0.5, 0.0, 0.211], ["Ga", 0.6667, 0.3333, 0.211], ["Ga", 0.8333, 0.6667, 0.211], ["Ga", 0.8333, 0.1667, 0.211], ["N", 0.1667, 0.6667, 0.224], ["N", 0.3333, 1.0, 0.224], ["N", 0.1667, 0.1667, 0.224], ["N", 0.3333, 0.5, 0.224], ["N", 0.5, 0.8333, 0.224], ["N", 0.5, 0.3333, 0.224], ["N", 0.6667, 0.6667, 0.224], ["N", 0.8333, 1.0, 0.224], ["N", 0.6667, 0.1667, 0.224], ["N", 0.8333, 0.5, 0.224], ["N", 0.0, 0.8333, 0.224], ["N", 1.0, 0.3333, 0.224], ["H", 0.3333, 1.0, 0.2447], ["H", 0.1667, 0.1667, 0.2447], ["H", 0.3333, 0.5, 0.2447], ["H", 0.5, 0.8333, 0.2447], ["H", 0.6667, 0.6667, 0.2447], ["H", 0.6667, 0.1667, 0.2447], ["H", 0.8333, 0.5, 0.2447], ["H", 0.0, 0.8333, 0.2447], ["H", 1.0, 0.3333, 0.2447], ["O", 0.3497, 0.0343, 0.6577], ["Ca", 0.4462, 0.1472, 0.7493], ["Ca", 0.8177, 0.9834, 0.9417], ["O", 0.5079, 0.3451, 0.652], ["O", 0.1392, 0.8951, 0.8252], ["O", 0.6495, 0.161, 0.6579], ["O", 0.8834, 0.427, 0.7315], ["O", 0.669, 0.7025, 0.7422], ["O", 0.3493, 0.1716, 0.7889], ["O", 0.1834, 0.3308, 0.6071], ["O", 0.8031, 0.9952, 0.7569], ["Ca", 0.3967, 0.2213, 0.8801], ["O", 0.3471, 0.7835, 0.8277], ["Ca", 0.3429, 0.5575, 0.8558], ["O", 0.3975, 0.5633, 0.8073], ["O", 0.2055, 0.3223, 0.7715], ["O", 0.8724, 0.5639, 0.8253], ["O", 0.2907, 0.3983, 0.7163], ["O", 0.9785, 0.2701, 0.896], ["Ca", 0.7151, 0.455, 0.8566], ["Ca", 0.4891, 0.7042, 0.6309], ["O", 0.5678, 0.859, 0.7888], ["O", 0.1604, 0.5622, 0.9113], ["O", 0.4734, 0.0131, 0.6077], ["Ca", 0.1125, 0.6778, 0.826], ["Ca", 0.8835, 0.4945, 0.779], ["O", 0.3114, 0.6973, 0.6081], ["Ca", 0.1073, 0.0375, 0.7988], ["O", 0.9212, 0.6996, 0.754], ["Ca", 0.8207, 0.2, 0.7453], ["O", 0.8693, 0.5052, 0.892], ["O", 0.8463, 0.8485, 0.7999], ["O", 0.549, 0.3706, 0.9119], ["Ca", 0.0128, 0.6017, 0.683], ["O", 0.6906, 0.9238, 0.8461], ["O", 0.0774, 0.7895, 0.659], ["Ca", 0.369, 0.0129, 0.8141], ["Ca", 0.9177, 0.7859, 0.8376], ["O", 0.6348, 0.8513, 0.9644], ["O", 0.5143, 0.5218, 0.609], ["O", 0.8516, 0.647, 0.9568], ["Hf", 0.3598, 0.7291, 0.7871], ["O", 0.0568, 0.9956, 0.7541], ["O", 0.9156, 0.9022, 0.8761], ["Ca", 0.3603, 0.6248, 0.6951], ["O", 0.0315, 0.1617, 0.8218], ["O", 0.3418, 0.8934, 0.7717], ["O", 0.0139, 0.2291, 0.7239], ["O", 0.8627, 0.185, 0.9604], ["Ca", 0.1311, 0.993, 0.6764], ["O", 0.0084, 0.9826, 0.9604], ["Ca", 0.0669, 0.2634, 0.6798], ["Hf", 0.4315, 0.3157, 0.9453], ["Ca", 0.2264, 0.8566, 0.6264], ["Ca", 0.7682, 0.4323, 0.9366], ["O", 0.1018, 0.9387, 0.596], ["O", 0.4944, 0.1292, 0.8531], ["Hf", 0.6963, 0.8018, 0.8761], ["Ca", 0.449, 0.5007, 0.7522], ["O", 0.4892, 0.7385, 0.8844], ["O", 0.2262, 0.3185, 0.9621], ["Ca", 0.5844, 0.8724, 0.7427], ["Ca", 0.706, 0.5271, 0.6373], ["Ca", 0.4949, 0.9232, 0.86], ["Hf", 0.175, 0.9916, 0.9433], ["Hf", 0.8525, 0.8432, 0.7601], ["O", 0.7751, 0.5118, 0.679], ["O", 0.2161, 0.2109, 0.6574], ["O", 0.6914, 0.8421, 0.6102], ["O", 0.2975, 0.3265, 0.8572], ["O", 0.5998, 0.3096, 0.9638], ["O", 0.0037, 0.4101, 0.6643], ["O", 0.1248, 0.8203, 0.9191], ["O", 0.3593, 0.2013, 0.6077], ["O", 0.2015, 0.6864, 0.7115], ["Ca", 0.063, 0.3375, 0.9409], ["O", 0.1997, 0.8483, 0.9674], ["Ca", 0.8426, 0.3211, 0.6311], ["Hf", 0.1577, 0.1991, 0.7393], ["O", 0.6684, 0.3368, 0.6093], ["Ca", 0.7255, 0.3043, 0.6969], ["Ca", 0.4069, 0.3098, 0.6939], ["O", 0.0077, 0.5041, 0.9605], ["Ca", 0.0355, 0.0953, 0.623], ["O", 0.5956, 0.0886, 0.7237], ["Ca", 0.1332, 0.4912, 0.7394], ["Ca", 0.5066, 0.6825, 0.9359], ["Ca", 0.1524, 0.8052, 0.7454], ["Ca", 0.3248, 0.3301, 0.812], ["O", 0.1093, 0.4904, 0.849], ["O", 0.9849, 0.5154, 0.6072], ["O", 0.5049, 0.5072, 0.9613], ["Ca", 0.7279, 0.9937, 0.6459], ["O", 0.5211, 0.8194, 0.6716], ["Hf", 0.017, 0.4537, 0.8843], ["O", 0.3323, 0.1288, 0.9671], ["Hf", 0.1558, 0.6799, 0.9434], ["Hf", 0.5011, 0.1686, 0.633], ["Ca", 0.0554, 0.1517, 0.8662], ["Ca", 0.1543, 0.5017, 0.629], ["Ca", 0.4643, 0.9715, 0.6866], ["O", 0.8647, 0.1576, 0.6093], ["O", 0.8573, 0.2747, 0.7882], ["Ca", 0.0696, 0.3669, 0.8051], ["O", 0.3793, 0.6576, 0.7492], ["O", 0.7216, 0.7877, 0.9158], ["Ca", 0.7531, 0.5611, 0.7233], ["O", 0.6746, 0.641, 0.8543], ["O", 0.3162, 0.6741, 0.9607], ["O", 0.2671, 0.1536, 0.918], ["O", 0.9341, 0.0451, 0.6621], ["O", 0.5497, 0.3678, 0.7308], ["Ca", 0.7956, 0.0496, 0.8043], ["Hf", 0.3502, 0.3567, 0.6316], ["Ca", 0.6198, 0.729, 0.8145], ["O", 0.337, 0.5059, 0.6543], ["O", 0.1306, 0.5897, 0.7834], ["O", 0.263, 0.1157, 0.7171], ["Ca", 0.8923, 0.7351, 0.9132]]}, "structure_after_r2scan": {"lattice_angstrom": [[9.567, 5.524, 0.0], [-9.567, 5.524, 0.0], [0.0, 0.0, 49.246]], "sites_fractional": [["Ga", 0.9991, 0.5058, 0.5709], ["Ga", 0.157, 0.8463, 0.567], ["Ga", 0.01, 0.9899, 0.567], ["Ga", 0.1675, 0.3367, 0.5701], ["Ga", 0.3296, 0.6766, 0.5718], ["Ga", 0.3343, 0.1702, 0.5711], ["Ga", 0.4993, 0.5036, 0.5718], ["Ga", 0.6725, 0.8392, 0.5735], ["Ga", 0.4986, 0.002, 0.5714], ["Ga", 0.6639, 0.3319, 0.5716], ["Ga", 0.8268, 0.6619, 0.5611], ["Ga", 0.8403, 0.1646, 0.5721], ["N", 0.1635, 0.6765, 0.5573], ["N", 0.3332, 0.0047, 0.5565], ["N", 0.168, 0.169, 0.5569], ["N", 0.3336, 0.5075, 0.558], ["N", 0.5036, 0.8374, 0.5583], ["N", 0.5013, 0.338, 0.5574], ["N", 0.663, 0.6691, 0.5572], ["N", 0.8415, 0.9987, 0.5578], ["N", 0.6707, 0.1671, 0.5584], ["N", 0.8286, 0.4958, 0.5563], ["N", 0.9894, 0.8235, 0.5515], ["N", 0.0012, 0.3376, 0.5575], ["Ga", 0.1666, 0.6676, 0.5176], ["Ga", 0.3348, 0.0017, 0.5171], ["Ga", 0.168, 0.1682, 0.5171], ["Ga", 0.3334, 0.5014, 0.5181], ["Ga", 0.5004, 0.834, 0.5184], ["Ga", 0.5005, 0.3342, 0.5179], ["Ga", 0.6632, 0.6673, 0.5168], ["Ga", 0.8337, 0.9998, 0.5179], ["Ga", 0.6674, 0.1665, 0.5183], ["Ga", 0.8328, 0.4968, 0.5164], ["Ga", 0.0002, 0.8334, 0.5135], ["Ga", 0.9999, 0.3332, 0.5179], ["N", 0.0, 0.5, 0.504], ["N", 0.1667, 0.8333, 0.504], ["N", 0.0, 0.0, 0.504], ["N", 0.1667, 0.3333, 0.504], ["N", 0.3333, 0.6667, 0.504], ["N", 0.3333, 0.1667, 0.504], ["N", 0.5, 0.5, 0.504], ["N", 0.6667, 0.8333, 0.504], ["N", 0.5, 0.0, 0.504], ["N", 0.6667, 0.3333, 0.504], ["N", 0.8333, 0.6667, 0.504], ["N", 0.8333, 0.1667, 0.504], ["Ga", 0.0, 0.5, 0.4643], ["Ga", 0.1667, 0.8333, 0.4643], ["Ga", 0.0, 0.0, 0.4643], ["Ga", 0.1667, 0.3333, 0.4643], ["Ga", 0.3333, 0.6667, 0.4643], ["Ga", 0.3333, 0.1667, 0.4643], ["Ga", 0.5, 0.5, 0.4643], ["Ga", 0.6667, 0.8333, 0.4643], ["Ga", 0.5, 0.0, 0.4643], ["Ga", 0.6667, 0.3333, 0.4643], ["Ga", 0.8333, 0.6667, 0.4643], ["Ga", 0.8333, 0.1667, 0.4643], ["N", 0.1667, 0.6667, 0.4513], ["N", 0.3333, 1.0, 0.4513], ["N", 0.1667, 0.1667, 0.4513], ["N", 0.3333, 0.5, 0.4513], ["N", 0.5, 0.8333, 0.4513], ["N", 0.5, 0.3333, 0.4513], ["N", 0.6667, 0.6667, 0.4513], ["N", 0.8333, 1.0, 0.4513], ["N", 0.6667, 0.1667, 0.4513], ["N", 0.8333, 0.5, 0.4513], ["N", 0.0, 0.8333, 0.4513], ["N", 1.0, 0.3333, 0.4513], ["Ga", 0.1667, 0.6667, 0.4115], ["Ga", 0.3333, 1.0, 0.4115], ["Ga", 0.1667, 0.1667, 0.4115], ["Ga", 0.3333, 0.5, 0.4115], ["Ga", 0.5, 0.8333, 0.4115], ["Ga", 0.5, 0.3333, 0.4115], ["Ga", 0.6667, 0.6667, 0.4115], ["Ga", 0.8333, 1.0, 0.4115], ["Ga", 0.6667, 0.1667, 0.4115], ["Ga", 0.8333, 0.5, 0.4115], ["Ga", 0.0, 0.8333, 0.4115], ["Ga", 1.0, 0.3333, 0.4115], ["N", 0.0, 0.5, 0.3985], ["N", 0.1667, 0.8333, 0.3985], ["N", 0.0, 0.0, 0.3985], ["N", 0.1667, 0.3333, 0.3985], ["N", 0.3333, 0.6667, 0.3985], ["N", 0.3333, 0.1667, 0.3985], ["N", 0.5, 0.5, 0.3985], ["N", 0.6667, 0.8333, 0.3985], ["N", 0.5, 0.0, 0.3985], ["N", 0.6667, 0.3333, 0.3985], ["N", 0.8333, 0.6667, 0.3985], ["N", 0.8333, 0.1667, 0.3985], ["Ga", 0.0, 0.5, 0.3588], ["Ga", 0.1667, 0.8333, 0.3588], ["Ga", 0.0, 0.0, 0.3588], ["Ga", 0.1667, 0.3333, 0.3588], ["Ga", 0.3333, 0.6667, 0.3588], ["Ga", 0.3333, 0.1667, 0.3588], ["Ga", 0.5, 0.5, 0.3588], ["Ga", 0.6667, 0.8333, 0.3588], ["Ga", 0.5, 0.0, 0.3588], ["Ga", 0.6667, 0.3333, 0.3588], ["Ga", 0.8333, 0.6667, 0.3588], ["Ga", 0.8333, 0.1667, 0.3588], ["N", 0.1667, 0.6667, 0.3458], ["N", 0.3333, 1.0, 0.3458], ["N", 0.1667, 0.1667, 0.3458], ["N", 0.3333, 0.5, 0.3458], ["N", 0.5, 0.8333, 0.3458], ["N", 0.5, 0.3333, 0.3458], ["N", 0.6667, 0.6667, 0.3458], ["N", 0.8333, 1.0, 0.3458], ["N", 0.6667, 0.1667, 0.3458], ["N", 0.8333, 0.5, 0.3458], ["N", 0.0, 0.8333, 0.3458], ["N", 1.0, 0.3333, 0.3458], ["H", 0.3333, 1.0, 0.3251], ["H", 0.1667, 0.1667, 0.3251], ["H", 0.3333, 0.5, 0.3251], ["H", 0.5, 0.8333, 0.3251], ["H", 0.6667, 0.6667, 0.3251], ["H", 0.6667, 0.1667, 0.3251], ["H", 0.8333, 0.5, 0.3251], ["H", 0.0, 0.8333, 0.3251], ["H", 1.0, 0.3333, 0.3251], ["Ga", 0.9984, 0.4954, 0.9995], ["Ga", 0.1688, 0.8321, 0.0039], ["Ga", 0.0003, 0.9957, 0.9993], ["Ga", 0.181, 0.3307, 0.9981], ["Ga", 0.3309, 0.6659, 0.9987], ["Ga", 0.3327, 0.1613, 0.0037], ["Ga", 0.5032, 0.5056, 0.9989], ["Ga", 0.6647, 0.8339, 0.9993], ["Ga", 0.5021, 0.9977, 0.0065], ["Ga", 0.6555, 0.3287, 0.9996], ["Ga", 0.8359, 0.6623, 0.9941], ["Ga", 0.8403, 0.1697, 0.9972], ["N", 0.1642, 0.6615, 0.0135], ["N", 0.3369, 0.9979, 0.0159], ["N", 0.1643, 0.1599, 0.0137], ["N", 0.3369, 0.504, 0.0125], ["N", 0.4957, 0.8285, 0.014], ["N", 0.4951, 0.3351, 0.0141], ["N", 0.6735, 0.6691, 0.0112], ["N", 0.8357, 0.0009, 0.0119], ["N", 0.6701, 0.1672, 0.012], ["N", 0.8297, 0.4942, 0.0113], ["N", 0.9973, 0.8282, 0.0123], ["N", 0.0092, 0.3337, 0.0115], ["Ga", 0.1665, 0.6647, 0.0528], ["Ga", 0.3331, 0.9999, 0.0548], ["Ga", 0.165, 0.166, 0.0529], ["Ga", 0.3338, 0.5003, 0.052], ["Ga", 0.4991, 0.8306, 0.0535], ["Ga", 0.4999, 0.3349, 0.0531], ["Ga", 0.6686, 0.6668, 0.0513], ["Ga", 0.834, 0.0005, 0.0518], ["Ga", 0.6695, 0.1689, 0.0527], ["Ga", 0.8333, 0.5006, 0.0515], ["Ga", 0.9974, 0.832, 0.0521], ["Ga", 0.002, 0.3336, 0.0515], ["N", 0.0, 0.5, 0.0657], ["N", 0.1667, 0.8333, 0.0657], ["N", 0.0, 0.0, 0.0657], ["N", 0.1667, 0.3333, 0.0657], ["N", 0.3333, 0.6667, 0.0657], ["N", 0.3333, 0.1667, 0.0657], ["N", 0.5, 0.5, 0.0657], ["N", 0.6667, 0.8333, 0.0657], ["N", 0.5, 0.0, 0.0657], ["N", 0.6667, 0.3333, 0.0657], ["N", 0.8333, 0.6667, 0.0657], ["N", 0.8333, 0.1667, 0.0657], ["Ga", 0.0, 0.5, 0.1055], ["Ga", 0.1667, 0.8333, 0.1055], ["Ga", 0.0, 0.0, 0.1055], ["Ga", 0.1667, 0.3333, 0.1055], ["Ga", 0.3333, 0.6667, 0.1055], ["Ga", 0.3333, 0.1667, 0.1055], ["Ga", 0.5, 0.5, 0.1055], ["Ga", 0.6667, 0.8333, 0.1055], ["Ga", 0.5, 0.0, 0.1055], ["Ga", 0.6667, 0.3333, 0.1055], ["Ga", 0.8333, 0.6667, 0.1055], ["Ga", 0.8333, 0.1667, 0.1055], ["N", 0.1667, 0.6667, 0.1185], ["N", 0.3333, 1.0, 0.1185], ["N", 0.1667, 0.1667, 0.1185], ["N", 0.3333, 0.5, 0.1185], ["N", 0.5, 0.8333, 0.1185], ["N", 0.5, 0.3333, 0.1185], ["N", 0.6667, 0.6667, 0.1185], ["N", 0.8333, 1.0, 0.1185], ["N", 0.6667, 0.1667, 0.1185], ["N", 0.8333, 0.5, 0.1185], ["N", 0.0, 0.8333, 0.1185], ["N", 1.0, 0.3333, 0.1185], ["Ga", 0.1667, 0.6667, 0.1582], ["Ga", 0.3333, 1.0, 0.1582], ["Ga", 0.1667, 0.1667, 0.1582], ["Ga", 0.3333, 0.5, 0.1582], ["Ga", 0.5, 0.8333, 0.1582], ["Ga", 0.5, 0.3333, 0.1582], ["Ga", 0.6667, 0.6667, 0.1582], ["Ga", 0.8333, 1.0, 0.1582], ["Ga", 0.6667, 0.1667, 0.1582], ["Ga", 0.8333, 0.5, 0.1582], ["Ga", 0.0, 0.8333, 0.1582], ["Ga", 1.0, 0.3333, 0.1582], ["N", 0.0, 0.5, 0.1712], ["N", 0.1667, 0.8333, 0.1712], ["N", 0.0, 0.0, 0.1712], ["N", 0.1667, 0.3333, 0.1712], ["N", 0.3333, 0.6667, 0.1712], ["N", 0.3333, 0.1667, 0.1712], ["N", 0.5, 0.5, 0.1712], ["N", 0.6667, 0.8333, 0.1712], ["N", 0.5, 0.0, 0.1712], ["N", 0.6667, 0.3333, 0.1712], ["N", 0.8333, 0.6667, 0.1712], ["N", 0.8333, 0.1667, 0.1712], ["Ga", 0.0, 0.5, 0.211], ["Ga", 0.1667, 0.8333, 0.211], ["Ga", 0.0, 0.0, 0.211], ["Ga", 0.1667, 0.3333, 0.211], ["Ga", 0.3333, 0.6667, 0.211], ["Ga", 0.3333, 0.1667, 0.211], ["Ga", 0.5, 0.5, 0.211], ["Ga", 0.6667, 0.8333, 0.211], ["Ga", 0.5, 0.0, 0.211], ["Ga", 0.6667, 0.3333, 0.211], ["Ga", 0.8333, 0.6667, 0.211], ["Ga", 0.8333, 0.1667, 0.211], ["N", 0.1667, 0.6667, 0.224], ["N", 0.3333, 1.0, 0.224], ["N", 0.1667, 0.1667, 0.224], ["N", 0.3333, 0.5, 0.224], ["N", 0.5, 0.8333, 0.224], ["N", 0.5, 0.3333, 0.224], ["N", 0.6667, 0.6667, 0.224], ["N", 0.8333, 1.0, 0.224], ["N", 0.6667, 0.1667, 0.224], ["N", 0.8333, 0.5, 0.224], ["N", 0.0, 0.8333, 0.224], ["N", 1.0, 0.3333, 0.224], ["H", 0.3333, 1.0, 0.2447], ["H", 0.1667, 0.1667, 0.2447], ["H", 0.3333, 0.5, 0.2447], ["H", 0.5, 0.8333, 0.2447], ["H", 0.6667, 0.6667, 0.2447], ["H", 0.6667, 0.1667, 0.2447], ["H", 0.8333, 0.5, 0.2447], ["H", 0.0, 0.8333, 0.2447], ["H", 1.0, 0.3333, 0.2447], ["O", 0.35, 0.0325, 0.658], ["Ca", 0.4428, 0.1478, 0.75], ["Ca", 0.8197, 0.9884, 0.9412], ["O", 0.5048, 0.3445, 0.6524], ["O", 0.1398, 0.8934, 0.8254], ["O", 0.649, 0.1604, 0.657], ["O", 0.8828, 0.4257, 0.7333], ["O", 0.6688, 0.7027, 0.7433], ["O", 0.3514, 0.1702, 0.7907], ["O", 0.1806, 0.3328, 0.6077], ["O", 0.8064, 0.9966, 0.7582], ["Ca", 0.3969, 0.2215, 0.8806], ["O", 0.3501, 0.7801, 0.829], ["Ca", 0.3456, 0.5626, 0.856], ["O", 0.3984, 0.5612, 0.8068], ["O", 0.2024, 0.3185, 0.7718], ["O", 0.8753, 0.5645, 0.8267], ["O", 0.2852, 0.3995, 0.7166], ["O", 0.9759, 0.2678, 0.8962], ["Ca", 0.7139, 0.4544, 0.857], ["Ca", 0.4864, 0.702, 0.6316], ["O", 0.5692, 0.8598, 0.7895], ["O", 0.1574, 0.5585, 0.9113], ["O", 0.4711, 0.0137, 0.6076], ["Ca", 0.1159, 0.6785, 0.827], ["Ca", 0.8835, 0.4935, 0.7812], ["O", 0.309, 0.6942, 0.6085], ["Ca", 0.1099, 0.0363, 0.7983], ["O", 0.9182, 0.6949, 0.7558], ["Ca", 0.8179, 0.1991, 0.7472], ["O", 0.8685, 0.5039, 0.8925], ["O", 0.8485, 0.8493, 0.8003], ["O", 0.5484, 0.3701, 0.9125], ["Ca", 0.009, 0.6056, 0.6834], ["O", 0.6929, 0.9253, 0.8465], ["O", 0.0738, 0.7897, 0.6589], ["Ca", 0.3707, 0.0124, 0.8152], ["Ca", 0.9199, 0.7875, 0.8379], ["O", 0.6365, 0.8566, 0.9643], ["O", 0.5112, 0.5207, 0.6094], ["O", 0.8516, 0.6448, 0.9572], ["Hf", 0.3623, 0.7313, 0.7876], ["O", 0.058, 0.9951, 0.7535], ["O", 0.9181, 0.9042, 0.8766], ["Ca", 0.3592, 0.6276, 0.6966], ["O", 0.04, 0.163, 0.8224], ["O", 0.3416, 0.8939, 0.773], ["O", 0.0091, 0.2299, 0.724], ["O", 0.8639, 0.1887, 0.9606], ["Ca", 0.1386, 0.9961, 0.6773], ["O", 0.0081, 0.9826, 0.9604], ["Ca", 0.0701, 0.266, 0.6802], ["Hf", 0.4309, 0.3161, 0.9455], ["Ca", 0.2245, 0.8567, 0.6267], ["Ca", 0.7676, 0.4299, 0.9367], ["O", 0.0995, 0.9361, 0.5967], ["O", 0.4949, 0.1291, 0.8542], ["Hf", 0.6996, 0.8044, 0.8764], ["Ca", 0.4436, 0.5018, 0.7541], ["O", 0.4935, 0.7425, 0.8855], ["O", 0.2258, 0.319, 0.9624], ["Ca", 0.5894, 0.8735, 0.7433], ["Ca", 0.7047, 0.5251, 0.6391], ["Ca", 0.4992, 0.9266, 0.8609], ["Hf", 0.1747, 0.9913, 0.9432], ["Hf", 0.8538, 0.842, 0.7603], ["O", 0.7693, 0.5042, 0.6811], ["O", 0.2138, 0.2085, 0.6574], ["O", 0.6859, 0.8406, 0.6101], ["O", 0.3003, 0.3307, 0.8582], ["O", 0.5995, 0.3098, 0.9641], ["O", 0.9846, 0.4005, 0.6655], ["O", 0.1248, 0.82, 0.919], ["O", 0.3551, 0.2005, 0.6079], ["O", 0.1908, 0.6753, 0.7118], ["Ca", 0.0653, 0.34, 0.9406], ["O", 0.1993, 0.8478, 0.9673], ["Ca", 0.8388, 0.3159, 0.6294], ["Hf", 0.155, 0.2001, 0.739], ["O", 0.666, 0.3373, 0.6093], ["Ca", 0.7639, 0.3059, 0.6943], ["Ca", 0.4146, 0.3197, 0.6955], ["O", 0.0109, 0.5065, 0.9609], ["Ca", 0.0362, 0.0936, 0.6237], ["O", 0.6017, 0.0935, 0.724], ["Ca", 0.1273, 0.4845, 0.7399], ["Ca", 0.5092, 0.6858, 0.9355], ["Ca", 0.1486, 0.7882, 0.7477], ["Ca", 0.3235, 0.3273, 0.8129], ["O", 0.1104, 0.489, 0.8495], ["O", 0.9851, 0.5131, 0.6072], ["O", 0.5041, 0.508, 0.9614], ["Ca", 0.7269, 0.9928, 0.6455], ["O", 0.5206, 0.8196, 0.672], ["Hf", 0.0142, 0.4507, 0.8843], ["O", 0.3317, 0.1281, 0.9671], ["Hf", 0.1574, 0.6802, 0.9432], ["Hf", 0.4978, 0.1687, 0.6331], ["Ca", 0.0589, 0.153, 0.8668], ["Ca", 0.151, 0.5018, 0.6303], ["Ca", 0.4773, 0.9827, 0.6864], ["O", 0.8645, 0.1537, 0.6087], ["O", 0.8613, 0.2757, 0.79], ["Ca", 0.0739, 0.3677, 0.8059], ["O", 0.3788, 0.6627, 0.7493], ["O", 0.7249, 0.7899, 0.9164], ["Ca", 0.7475, 0.5471, 0.7259], ["O", 0.6769, 0.6436, 0.8547], ["O", 0.3175, 0.6753, 0.9608], ["O", 0.265, 0.1539, 0.9182], ["O", 0.9319, 0.0493, 0.6624], ["O", 0.5364, 0.3725, 0.7355], ["Ca", 0.8005, 0.0488, 0.8052], ["Hf", 0.3474, 0.3565, 0.6323], ["Ca", 0.621, 0.7284, 0.8145], ["O", 0.331, 0.5035, 0.6553], ["O", 0.1309, 0.5928, 0.784], ["O", 0.2646, 0.1234, 0.7169], ["Ca", 0.8914, 0.7335, 0.9135]]}, "definitions": "The barrier for holes is the channel's valence edge less the insulator's, and that for electrons is the insulator's conduction edge less the channel's. By our own rule, the glass's valence edge passes over one filled level for every 20 anions, which in oxides usually puts it 0.2 to 0.7 eV under the highest, and with nitrogen can put it further. Its conduction edge passes over up to as many empty levels that are spread over fewer than ten atoms.", "run_times": ["r²SCAN and HSE06 on the channel's crystal (4 atoms): 11 s on 16 vCPUs (Intel Xeon).", "melt, quench and vibrations of the glass with PET-MAD, 6 runs (110 atoms): 959 to 2,317 s each on 4 vCPUs (AMD EPYC, Intel Xeon).", "r²SCAN relaxation of the glass in the DFT code, 6 runs (110 atoms): 158 to 1,323 s each on 16 vCPUs (AMD EPYC, Intel Xeon).", "levels of the glass in the DFT code, once with HSE06 and twice with dielectric-dependent PBE0, 6 runs (110 atoms): 441 to 880 s each on 16 vCPUs (AMD EPYC, Intel Xeon).", "melt and quench of the insulator on the channel with PET-MAD, 10 runs (287 atoms): 629 to 2,311 s each on 16 vCPUs (AMD EPYC, Intel Xeon).", "r²SCAN relaxation of the stack in the DFT code, 10 runs (377 atoms): 457 to 1,131 s each on 16 vCPUs (AMD EPYC, Intel Xeon)."]}